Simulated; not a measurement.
{"formula": "C5H3CdN5O2", "space_group": "P2_1/c", "property": "refractive index and optical absorption", "method": {"name": "r²SCAN+rVV10 by independent particles, moved to HSE06's gap, without excitons, local fields, phonons or spin–orbit coupling", "program": "dft", "known_error": "In our tests on 54 crystals with direct gaps over 1.2 eV, it missed the refractive index measured below the gap by 3% on average, while Abbe numbers were about a quarter too high, and absorption near the edge was often only half the measured."}, "notes": ["Local fields would lower the index and the absorption most for light polarised perpendicular to its layers. In our tests on four layered semiconductors, that index less the one within the layers was 0.2 to 0.6 too high, so a large birefringence may be half the real one, and a small one many times too small or of the wrong sign.", "The onsets share the error of HSE06's gap. In our tests on 150 semiconductors to which it gave 1 to 4 eV, HSE06 missed the measured gap by 0.3 eV on average, and was up to about 1 eV too narrow in ionic ones.", "Coordinates of k are in the reciprocal axes of the conventional cell.", "The remaining notes are on the crystal's structure and ground state.", "r²SCAN makes azides too stable beside N₂. So an azide can seem stable though the real one would release energy by giving off N₂.", "The gap in r²SCAN+rVV10 is typically 20 to 30% too narrow, by our tests."], "structure": {"cell": {"a": 11.519, "b": 10.016, "c": 6.467, "beta": 99.39}, "sites": [["Cd", "4e", 0.0823, 0.1348, 0.1465], ["C", "4e", 0.1104, 0.6676, 0.7584], ["C", "4e", 0.235, 0.6237, 0.7553], ["C", "4e", 0.3302, 0.7091, 0.815], ["C", "4e", 0.3612, 0.0408, 0.1885], ["C", "4e", 0.4555, 0.5448, 0.7515], ["O", "4e", 0.0279, 0.5855, 0.6955], ["O", "4e", 0.097, 0.7166, 0.322], ["N", "4e", 0.1589, 0.194, 0.4897], ["N", "4e", 0.2079, 0.1083, 0.6017], ["N", "4e", 0.2514, 0, 0.19], ["N", "4e", 0.2556, 0.0256, 0.7053], ["N", "4e", 0.4406, 0.6699, 0.8135], ["H", "4e", 0.3149, 0.6891, 0.3602], ["H", "4e", 0.3744, 0.1419, 0.1368], ["H", "4e", 0.4547, 0.0118, 0.7481]], "relaxed_in": "r²SCAN+rVV10", "starting_structure": "a measured one from the Crystallography Open Database"}, "values": {"refractive_index_at_long_wavelengths": 1.82, "electronic_permittivity": 3.3, "refractive_index_at_589_nm": 1.87, "refractive_index_at_589_nm_by_polarisation": {"at 12° from c": 1.67, "at 21° from a": 1.95, "along b": 1.98}, "birefringence_at_long_wavelengths": 0.288, "birefringence_at_589_nm": 0.312, "abbe_number": 21, "onset_of_direct_absorption_at_1_per_μm_eV": 3.56, "onset_above_band_gap_eV": 0.07, "onset_of_direct_absorption_at_10_per_μm_eV": 4.71, "direct_absorption_at_589_nm_per_μm": 0, "efficiency_of_an_ideal_solar_cell_0.5_μm_thick_by_direct_absorption_percent": 1.0}, "ground_state": {"method": "r²SCAN+rVV10", "program": "dft", "energy_above_hull_meV_per_atom": 284, "magnetic_order": "none"}, "notes_on_the_results": {"notes": ["Every transition is moved up by 0.95 eV, which makes the least direct gap 3.52 eV, as in HSE06. The band gap in HSE06 is 3.49 eV, and without phonons nothing is absorbed between the two.", "The transition across r²SCAN+rVV10's least direct gap, at a point near k = (0.15, 0, 0.1), is forbidden or nearly so: its Kane energy 2|p|²/m is under 0.01 eV. The first transition at that point whose mean Kane energy is 1 eV or more lies 1.83 eV higher.", "The polarisations' onsets lie close together: their spread, from where one reaches 1 per μm to where all do, is 0.07 eV.", "Up to 11 eV, the mean ε₂, smoothed by 0.1 eV, has 6 peaks, of which the lowest in energy and the most prominent are 0.66 at 3.9 eV, 3.5 at 6.1 eV, 6.2 at 7.0 eV and 3.2 at 7.7 eV."]}, "run_times": {"this_property": ["HSE06 single point with band energies (64 atoms, 16 k-points, bands at 6 k-points): 45 s on 32 vCPUs (AMD EPYC).", "r²SCAN+rVV10 single point with independent-particle optics (64 atoms, 24 k-points, 12-point k-mesh for the optics, 328 bands, k·p interpolation between the k-points): 61 s on 16 vCPUs (AMD EPYC).", "r²SCAN+rVV10 single point with independent-particle optics (64 atoms, 24 k-points, 1 k-point for the optics, 93 empty bands): 45 s on 16 vCPUs (AMD EPYC).", "Together these used 52 vCPU-minutes."]}}